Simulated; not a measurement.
{"formula": "Sr2Cu3ZnGe4", "space_group": "P-4m2", "property": "plasma frequency and Fermi velocity", "method": {"name": "r²SCAN", "program": "The DFT code and BoltzTraP2 26.3.1", "known_error": "In our tests on 28 metals, its plasma frequencies missed the measured ones by 13% in the median and were mostly too high, most of all in the magnets Fe and FeSn, at 1.7 and 2.6 times the measured."}, "notes": ["BoltzTraP2 interpolated the bands from 1768 irreducible k-points. The sums over the Fermi surface are at 300 K, without spin–orbit coupling. The plasma frequency is Drude's, unscreened. All electrons are taken to have one mean free path λ, which isn't calculated. Correlations that make electrons heavier are left out."], "structure": {"cell": {"a": 4.243, "c": 10.413}, "sites": [["Sr", "2g", 0, 0.5, 0.2501], ["Cu", "1a", 0, 0, 0], ["Cu", "2g", 0, 0.5, 0.6278], ["Zn", "1b", 0.5, 0.5, 0], ["Ge", "1c", 0.5, 0.5, 0.5], ["Ge", "1d", 0, 0, 0.5], ["Ge", "2g", 0, 0.5, 0.8657]], "relaxed_in": "r²SCAN", "starting_structure": "a calculated one from the Alexandria database"}, "values": {"plasma_frequency_eV": 5.15, "rms_fermi_velocity_1e5_m_per_s": 7.5, "resistivity_times_mean_free_path_1e-16_ohm_m2": 14.4, "lowest_plasma_frequency_eV": 3.74, "highest_plasma_frequency_eV": 5.73, "resistivity_times_mean_free_path_along_best_axis_1e-16_ohm_m2": 11.6, "resistivity_times_mean_free_path_along_worst_axis_1e-16_ohm_m2": 26.9}, "ground_state": {"method": "r²SCAN", "program": "dft", "energy_above_hull_meV_per_atom": 30, "magnetic_order": "none"}, "notes_on_the_results": {"notes": ["The plasma frequency is 5.73 eV in the ab plane and 3.74 along c, with a root mean square of 5.15. On their own k-mesh, these sums have 0.34 states per eV and atom at the Fermi level.", "The resistivity times λ is 11.6 × 10⁻¹⁶ Ω m² in the ab plane and 26.9 along c, with a harmonic mean of 14.4."]}, "run_times": {"this_property": ["r²SCAN single point with band energies (10 atoms, 256 k-points, bands at 50 k-points): 35 s on 4 vCPUs (AMD EPYC).", "r²SCAN single point with band energies, 9 runs (10 atoms, 256 k-points): from 15 s (bands at 126 k-points) to 38 s (bands at 320 k-points) on 16 vCPUs (AMD EPYC), summing to 4.4 min.", "BoltzTraP2, band interpolation and Boltzmann transport, 5 runs (10 atoms, 5 bands): from 6 s (50 irreducible k-points) to 33 s (1,768 irreducible k-points) on 4 vCPUs (AMD EPYC), summing to 64 s.", "Together these used 77 vCPU-minutes."]}}